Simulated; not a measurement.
{"formula": "BaAgMgF7", "space_group": "P2_1/c", "property": "Bader charges", "method": {"name": "r²SCAN, with Bader's analysis of the density", "program": "our DFT code", "known_error": "In our tests on over 100 crystals, our DFT code's and VASP's mean charges of an element differed by 0.01 e in the median, and by about 0.3 e at most, in perchlorates, where our DFT code's match a calculation with all the electrons."}, "notes": ["Sites are numbered by element in the order of the structure's list, and are given only where an element's atoms differ by 0.05 e or more.", "A Bader charge is not an oxidation state: in a salt it's usually smaller, and in an alloy it also counts how the atoms share the space.", "Our own script averages the atoms' charges, and gives any maximum of the density on a bond between two like atoms of a non-metal or metalloid to those atoms.", "The remaining notes are on the crystal's structure and ground state.", "r²SCAN can choose the wrong magnetic order, or give one to a crystal that really has none."], "caution": "The crystal's structure or ground state is in some doubt; see the notes after the results.", "values": {"mean_charges_e": {"Ag": 1.58, "Ba": 1.77, "Mg": 1.79, "F": -0.73}, "charges_of_unlike_sites_e": {"F1": -0.72, "F2": -0.66, "F3": -0.72, "F4": -0.74, "F5": -0.72, "F6": -0.86, "F7": -0.73}, "mean_basin_volumes_Å3": {"Ag": 12.3, "Ba": 23.6, "Mg": 4.5, "F": 13.7}}, "structure": {"cell": {"a": 5.609, "b": 10, "c": 9.74, "beta": 92.91}, "sites": [["Ag", "4e", 0.1937, 0.1107, 0.3167], ["Ba", "4e", 0.2677, 0.6779, 0.4973], ["Mg", "4e", 0.3084, 0.1074, 0.6921], ["F", "4e", 0.0214, 0.2119, 0.7529], ["F", "4e", 0.103, 0.0403, 0.1246], ["F", "4e", 0.1351, 0.5493, 0.1205], ["F", "4e", 0.2558, 0.2002, 0.5103], ["F", "4e", 0.3752, 0.561, 0.8778], ["F", "4e", 0.3979, 0.0374, 0.8687], ["F", "4e", 0.4872, 0.2198, 0.2524]], "relaxed_in": "r²SCAN", "starting_structure": "a calculated one from the Materials Project"}, "ground_state": {"method": "r²SCAN", "program": "our DFT code", "energy_above_hull_meV_per_atom": 31, "magnetic_order": "antiferromagnetic"}, "notes_on_the_results": {"notes": ["The remaining notes are on the crystal's structure and ground state.", "Without a U, the gap in r²SCAN of a compound with moments on an open d shell can be several times too narrow."]}, "run_times": {"this_property": ["Our DFT code, r²SCAN single point with Bader charges (40 atoms, 84 k-points, spin-polarised): 2.2 min on 16 vCPUs (AMD EPYC)."]}}